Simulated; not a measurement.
{"formula": "NiAl2O4", "space_group": "Imma", "property": "magnetic ground state among collinear orders", "method": {"name": "r²SCAN+U (U = 2.4 eV on Ni)", "program": "dft", "known_error": "On oxides and halides with a U in our tests, it told rightly whether a magnet has a net moment or is an antiferromagnet in 158 of 184, missed measured ordered moments by 0.3 μB on average, and gave an order to 10 of 11 that really have none. Its competing phases and elements may have used one too. Put on one zero, their energies agreed within 0.13 meV per atom in nine of ten, but about one magnetic run in fifty ended in another state."}, "notes": ["The moments are spins alone, and a site's is that within a sphere whose radius is about 0.4 of its atom's shortest bond.", "A label such as O1 counts that element's sites, in the structure's order.", "In our tests on oxides of divalent Mn or Ni, the gap in r²SCAN with a U was mostly too narrow, by up to 1.8 eV."], "caution": "Some of these results are doubtful; see the notes after them.", "values": {"magnetic_order": "antiferromagnetic", "kind_of_order_is_decided_in_this_method": true, "net_moment_μB_per_formula_unit": 0.0, "site_moments_μB": {"Ni": [1.68, -1.68], "O1": [0.08, -0.08], "O2": [0.04, -0.04]}, "list_of_orders": [{"order": "the ground state's order (spins opposed in none of the Ni–Ni pairs at 2.81 Å, all at 4.95 Å, all at 5.69 Å and none at 5.73 Å)", "energy_meV_per_magnetic_atom": -6.5}, {"order": "spins opposed in none of the Ni–Ni pairs at 2.81 Å, half at 4.95 Å, half at 5.69 Å and all at 5.73 Å", "energy_meV_per_magnetic_atom": -5.0}, {"order": "spins opposed in half of the Ni–Ni pairs at 2.81 Å, half at 4.95 Å, half at 5.69 Å and all at 5.73 Å", "energy_meV_per_magnetic_atom": -3.8}, {"order": "spins opposed in half of the Ni–Ni pairs at 2.81 Å, half at 4.95 Å, half at 5.69 Å and none at 5.73 Å", "energy_meV_per_magnetic_atom": -2.1}, {"order": "spins opposed in all of the Ni–Ni pairs at 2.81 Å, none at 4.95 Å, all at 5.69 Å and none at 5.73 Å", "energy_meV_per_magnetic_atom": -1.8}, {"order": "parallel spins", "energy_meV_per_magnetic_atom": 0}]}, "structure": {"cell": {"a": 5.627, "b": 5.735, "c": 8.066}, "sites": [["Ni", "4c", 0.25, 0.25, 0.25], ["Al", "4a", 0, 0, 0], ["Al", "4e", 0, 0.25, 0.6328], ["O", "8h", 0, 0.0029, 0.7662], ["O", "8i", 0.2347, 0.25, 0.9961]], "relaxed_in": "r²SCAN+U (U = 2.4 eV on Ni)", "starting_structure": "a calculated one from the Alexandria database"}, "ground_state": {"method": "r²SCAN+U", "program": "dft", "energy_above_hull_meV_per_atom": 20}, "notes_on_the_results": {"notes": ["By their coarse meshes of k-points, the list's energies can be several meV off.", "The crystal lies 20 meV per atom above another structure of this formula, one from OQMD in space group P4_122.", "Spins are parallel out to 2.81 Å, and opposed in all of the Ni–Ni pairs at 4.95 Å and in none at 5.63 Å. The spins form alternating (001) layers, 4.0 Å apart.", "This is the lowest state found from nine collinear starts. The list's distances and energies, per Ni, are from rougher runs with fewer k-points, on the structure relaxed from parallel spins. With the full k-points, and relaxed only where that promised a gain, this state lies 6.5 meV per Ni below parallel spins. Relaxing this order promised next to no gain, so its structure is the one to which the parallel start relaxed. The list leaves out further states, from +0.1 up."]}}